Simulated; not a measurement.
{"formula": "Rb2NaAgF6", "space_group": "Fm-3m", "property": "magnetic ordering temperature, exchange couplings and magnons", "method": {"name": "r²SCAN fit to collinear orders' energies, with a classical Monte Carlo", "program": "The DFT code and UppASD 6.0.2", "known_error": "Our tests had too few crystals with such spins to give its error."}, "notes": ["These values belong to the calculated collinear order, which may well not be the real one, and another order would have others.", "The couplings are from the energies of collinear orders, with the relaxed crystal held. 10 runs were made, in cells of up to 40 atoms. The k-meshes have 16 to 36 points.", "The model leaves out anisotropy, which can hold a collinear order against a small gain.", "The Curie–Weiss temperature is much rougher than an ordering temperature, and can have the wrong sign where couplings compete.", "A coupling's neighbours are the number of such pairs that an atom of its first site has, on average.", "With the same couplings, quantum spins S would have mean-field and Curie–Weiss temperatures (S + 1)/S times as large as these classical ones.", "The remaining notes are on the crystal's structure and ground state.", "r²SCAN can choose the wrong magnetic order, or give one to a crystal that really has none."], "caution": "Some of these results are doubtful; see the notes after them.", "structure": {"cell": {"a": 8.616}, "sites": [["Rb", "8c", 0.25, 0.25, 0.25], ["Na", "4a", 0, 0, 0], ["Ag", "4b", 0.5, 0.5, 0.5], ["F", "24e", 0.2594, 0, 0]], "relaxed_in": "r²SCAN", "starting_structure": "a calculated one from the Alexandria database"}, "values": {"neel_temperature_K": null, "mean_field_temperature_K": null, "curie_weiss_temperature_K": -36, "model_keeps_the_order": false, "magnon_bandwidth_meV": null, "mean_spins_with_what_they_induce_μB": {"Ag": 2.0}, "chief_couplings": [{"pair": "Ag–Ag", "distance_Å": 6.09, "neighbours": 12, "spins": "67% opposed", "J_meV": -0.74}, {"pair": "Ag–Ag", "distance_Å": 8.62, "neighbours": 6, "spins": "parallel", "J_meV": -0.06}]}, "ground_state": {"method": "r²SCAN", "program": "dft", "energy_above_hull_meV_per_atom": 0, "magnetic_order": "antiferromagnetic"}, "notes_on_the_results": {"notes": ["They are fitted to E = −Σ J e·e over pairs of unit vectors, so a positive J favours parallel spins. There are 2 couplings, out to 8.6 Å, which take in those of longer bonds. The fit misses the energies by 0.00 meV per spin, where those energies span 6.1 meV per spin. Divalent silver is like divalent copper, for which KCuF₃ came out over four times too warm, and it has hardly been tested here. One of the orders lies 0.13 meV per spin below the calculated order.", "All of one atom's couplings add up to: Ag +2.59 meV. In such a sum each counts as positive where it favours this order. In the model, parallel spins lie 6.0 meV per spin above this order, with the structure held.", "Cooled in UppASD, the model ends in another collinear order, 0.13 meV per spin below this order. That gain is 9.0% of the cooled state's energy. In that state the Ag–Ag pairs at 6.09 Å that are opposed in this order have a mean cosine of −0.50, and the Ag–Ag pairs at 6.09 Å that are parallel in this order have a mean cosine of 0.00.", "In a classical Monte Carlo (UppASD) the cooled state orders at 4.1 K, against 11 K in mean field. Since that state isn't the collinear order that was calculated, neither of its temperatures is given as a value.", "The remaining notes are on the crystal's structure and ground state.", "Without a U, the gap in r²SCAN of a compound with moments on an open d shell can be several times too narrow."]}, "run_times": {"this_property": ["r²SCAN single point, 6 runs (spin-polarised): from 19 s (20 atoms, 36 k-points) to 46 s (40 atoms, 16 k-points) on 4 vCPUs (Intel Xeon), summing to 2.8 min.", "r²SCAN single point, 4 runs (40 atoms, 16 k-points, spin-polarised): 13 to 14 s each on 16 vCPUs (Intel Xeon), summing to 54 s.", "UppASD, classical Heisenberg Monte Carlo temperature scan with the model's ground state (2 spins and 18 couplings per cell, supercells of some thousands of spins): 22 s on 16 vCPUs (Intel Xeon).", "Together these used 32 vCPU-minutes."]}}